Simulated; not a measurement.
{"formula": "Y3PtO", "space_group": "Cmcm", "property": "optical response and colour of a metal", "method": {"name": "r²SCAN", "program": "dft", "known_error": "In our tests on 21 metals, its reflectance near 633 nm missed the measured one by 4 percentage points in the median, but by 19 to 28 in copper, TiN and AuAl₂, and in an earlier test by 38 in VN."}, "notes": ["The spectrum is that of independent particles, without local fields or spin–orbit coupling. The free electrons' damping isn't calculated, but taken as 0.1 eV. The transitions between bands are smeared by 0.1 eV, and their lifetimes, which would smooth peaks and dips, are left out.", "A reflectance is a flat surface's at normal incidence, and the colour is that of its mirror reflection in daylight. They and ε are means over polarisations. The film is free-standing and has that mean ε, and the sunlight is AM1.5G. The sphere is far smaller than the wavelength, and a value for a range is a mean over photon energy.", "The lowest plasmon is taken as the first energy at which ε₁ rises through zero with an ε₂ under 2, or under 5 if that zero is sharp. The strongest peak of energy loss can lie far higher. Over 8 eV ε₁ often grazes zero, so the plasmon can be many eV wide, and another zero could have counted. Its energy hasn't been tested against measurement."], "structure": {"cell": {"a": 3.665, "b": 12.1, "c": 9.333}, "sites": [["Y", "4c", 0, 0.0653, 0.25], ["Y", "8f", 0, 0.369, 0.0655], ["Pt", "4c", 0, 0.7489, 0.25], ["O", "4a", 0, 0, 0]], "relaxed_in": "r²SCAN", "starting_structure": "a calculated one from the Alexandria database"}, "values": {"unscreened_plasma_energy_of_free_electrons_eV": 2.48, "least_unscreened_plasma_energy_over_polarisations_eV": 1.44, "polarisation_of_plasmon_and_onset": "along a", "lowest_plasmon_eV": 12.72, "interband_onset_eV": null, "reflectance_percent": {"450 nm": 35, "550 nm": 49, "633 nm": 50, "650 nm": 51}, "permittivity_at_633_nm": {"ε1": -1.6, "ε2": 13}, "interband_ε2": {"0.5 eV": 47, "0.75 eV": 28, "1 eV": 22, "1.25 eV": 23, "1.5 eV": 19, "2 eV": 12, "3 eV": 5.2, "5 eV": 6.8}, "plasmonic_quality_−ε1/ε2_at_633_nm": 0.13, "colour_CIELAB": {"L*": 75, "a*": -4, "b*": 14, "C*": 15}, "sunlight_absorbed_by_an_opaque_piece_percent": 49, "daylight_through_a_10_nm_film_percent": 39, "width_of_hyperbolic_range_eV": 0.0, "absorption_of_a_small_sphere_in_water_um2_per_um3": {"400 to 700 nm": 27, "700 to 1350 nm": 7.1}, "mean_interband_ε2_from_800_to_2500_nm": 26}, "ground_state": {"method": "r²SCAN", "program": "dft", "energy_above_hull_meV_per_atom": 63, "magnetic_order": "none"}, "notes_on_the_results": {"notes": ["The free electrons' plasma energy is 2.48 eV (3.2 along a, 1.4 along b and 2.4 along c). The plasmon is given for light polarised along a, where the crystal conducts best. That polarisation's ε₁ first rises through zero at 1.03 eV, but with an ε₂ of 18 that is too damped to count as a plasmon. The lowest zero that is sharp, or has little loss, is the plasmon at 12.72 eV.", "Up to 8 eV, the mean ε₂ of the transitions between bands has a local peak of 7.8 at 4.4 eV. For light polarised along a, the ε₂ of the transitions between bands is already over 1 at 0.3 eV, the lowest energy that is looked at, so no onset is given. A clear window, in which it stays under 1 just above the plasmon, is looked for only where the plasmon lies under 5 eV.", "At 633 nm, by axis, ε is −3.5 + 15i along a, 2.0 + 14i along b and −3.3 + 9.4i along c. Depending on the polarisation, it reflects 54% along a, 45% along b and 50% along c, a contrast of 9 points.", "Between 0.5 and 5 eV, a small sphere of it in water absorbs with its most prominent peak at 2.60 eV, where its cross-section for each volume is 37 μm² per μm³ and ε is −1.1 + 5.2i for the polarisation that absorbs most. By 5 eV that cross-section has risen further, to 52. The sphere's plasmon needs ε₁ near −3.5 and a small ε₂.", "From 6.77 eV to 8 eV, the highest that is looked at, ε₁ is negative for one polarisation and positive for another, and that is the widest of several such stretches. But to count as hyperbolic it has to be larger in size than ε₂ in both, and no such range is 0.05 eV wide. Within that stretch it comes nearest at 7.75 eV, where ε is −0.55 + 3.9i along a, −0.78 + 3.7i along b and 0.75 + 3.5i along c."]}, "run_times": {"this_property": ["r²SCAN single point with independent-particle optics (10 atoms, 288 k-points, 144-point k-mesh for the optics, 160 bands, k·p interpolation between the k-points): 91 s on 4 vCPUs (AMD EPYC)."]}}